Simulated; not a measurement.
{"formula": "TaCo4Zn3", "space_group": "I4/mmm", "property": "relaxed structure and formation energy", "method": {"name": "r²SCAN", "program": "dft", "known_error": "On magnetic metals in our tests, it missed measured formation enthalpies by 0.08 eV per atom and volumes by 2% on average. Its competing phases and elements may have used any of our builds. Put on one zero, their energies agreed within 0.13 meV per atom in nine of ten, but about one magnetic run in fifty ended in another state."}, "notes": ["A learned potential took the relaxation's first steps, and DFT finished it. No distortion of lower symmetry was looked for, except any that an order of spins or orbitals brings, so the crystal may be unstable against one.", "The values with spin–orbit coupling rest on a further run, with no atom moved and the spins started along c. All the others leave it out.", "The hull is built from a list of measured and predicted phases of these elements, in the same method. Most of those were relaxed by a learned potential and then loosely by DFT, which in a few left the potential's cell as it was.", "In our tests the cohesive energies of 22 transition metals missed by 0.4 eV per atom on average, and a compound carries its elements' errors in proportion.", "The states at the Fermi level are averaged over about 0.1 eV.", "A label such as Zn1 counts that element's sites, in the structure's order.", "The formation energy is relative to bcc Ta, ferromagnetic fcc Co (lower in r²SCAN than its usual form) and hcp Zn.", "Our list of phases has no other structure of this formula, so none was compared.", "r²SCAN puts the magnetic metals Cr, Fe and Co too low in energy beside many of their compounds, so one that has been made can seem unstable, most of all where that element is among its competing phases. In our tests, the formation energies of CoSb, Co₂P, Zr₂Co, HfCo₂, FeGe, FeSi and Cr₃Si lay about 0.1 to 0.2 eV per atom above measured ones, but those of Pt's alloys with Cr or Fe (CrPt₃, FePt, FePt₃ and Fe₃Pt) lay about as far below.", "r²SCAN can give a metal moments that are too large, or that the real one lacks, and can choose the wrong order."], "caution": "Some of these results are doubtful; see the notes after them.", "values": {"formation_energy_eV_per_atom": -0.07, "energy_above_hull_meV_per_atom": 67, "cohesive_energy_eV_per_atom": 3.98, "band_gap_eV": 0.0, "states_at_fermi_level_per_eV_per_atom": 0.37, "unenhanced_sommerfeld_coefficient_mJ_per_K2_per_mol_of_atoms": 0.86, "density_g_per_cm3": 10.29, "volume_Å3_per_atom": 12.36, "magnetic_order": "antiferromagnetic", "kind_of_order_is_decided_in_this_method": true, "net_moment_μB_per_formula_unit": 0.0, "formation_energy_with_spin_orbit_eV_per_atom": -0.072, "band_gap_with_spin_orbit_eV": 0.0, "states_at_fermi_level_with_spin_orbit_per_eV_per_atom": 0.37, "dimensions_of_bonding": 3, "is_polar": false, "nearest_neighbours_Å": {"Co–Zn": 2.49, "Ta–Co": 2.54}, "neighbours": {"Ta": "8 Co at 2.54 Å and 6 Zn (2 at 2.91 and 4 at 2.93 Å)", "Co": "6 Zn (2 at 2.49, 2 at 2.53 and 2 at 2.54 Å), 2 Ta at 2.54 Å and 6 Co (1 at 2.82 and 5 at 2.93 Å)", "Zn1": "8 Co at 2.54 Å, 2 Zn at 2.85 Å and 4 Ta at 2.93 Å", "Zn2": "8 Co (4 at 2.49 and 4 at 2.53 Å), 5 Zn (1 at 2.85 and 4 at 2.93 Å) and 1 Ta at 2.91 Å"}, "lowest_mixture_of_other_formulas": [{"formula": "TaCo2Zn", "space_group": "Fm-3m", "share_of_atoms": 0.5, "formation_energy_eV_per_atom": -0.216, "structure_is_from": "the Materials Project"}, {"formula": "Co2Zn3", "space_group": "P4_132", "share_of_atoms": 0.417, "formation_energy_eV_per_atom": -0.069, "structure_is_from": "our own calculations"}, {"formula": "Co", "share_of_atoms": 0.083}], "energy_above_that_mixture_meV_per_atom": 67}, "structure": {"cell": {"a": 4.144, "c": 11.516}, "sites": [["Ta", "2a", 0, 0, 0], ["Co", "8g", 0, 0.5, 0.1274], ["Zn", "2b", 0, 0, 0.5], ["Zn", "4e", 0, 0, 0.2527]], "relaxed_in": "r²SCAN", "before_relaxation": {"source": "a calculated one from the Alexandria database", "space_group": "I4/mmm", "cell": {"a": 4.12, "c": 11.652}, "sites": [["Ta", "2a", 0, 0, 0], ["Co", "8g", 0, 0.5, 0.1273], ["Zn", "2b", 0, 0, 0.5], ["Zn", "4e", 0, 0, 0.2521]]}}, "notes_on_the_results": {"notes": ["In its magnetic order, a distortion strains the crystal by up to 2.1%, which is averaged out in the structure that is given."]}, "run_times": {"relaxation_and_ground_state": ["The learned potential PET-OMat, first guess at the structure, which DFT may not use (8 atoms): 6 s on 4 vCPUs (AMD EPYC).", "r²SCAN single point, 23 runs: from 6 s (8 atoms, 392 k-points, light settings) to 30 s (8 atoms, 864 k-points, spin-polarised) on 4 vCPUs (AMD EPYC), summing to 6.5 min.", "r²SCAN single point, 7 runs (16 atoms, spin-polarised): from 11 s (200 k-points, light settings) to 1.9 min (432 k-points) on 16 vCPUs, summing to 3.1 min.", "r²SCAN relaxation, 2 runs (8 atoms, 400 k-points, 6 steps): 11 s each on 4 vCPUs (AMD EPYC).", "r²SCAN relaxation, 2 runs (spin-polarised, 6 steps): 14 s (8 atoms, 400 k-points) and 23 s (16 atoms, 200 k-points) on 16 vCPUs (AMD EPYC).", "r²SCAN single point with band energies (16 atoms, 432 k-points, bands at 207 k-points, spin-polarised): 1.9 min on 16 vCPUs (AMD EPYC).", "r²SCAN single point with density of states (16 atoms, 90 k-points, 720-point k-mesh for the density of states, spin-polarised): 23 s on 16 vCPUs (AMD EPYC).", "r²SCAN+SOC single point with density of states (16 atoms, 90 k-points, 720-point k-mesh for the density of states): 75 s on 16 vCPUs (AMD EPYC).", "Together these used 2.4 vCPU-hours."]}}